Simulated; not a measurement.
{"formula": "Y2Ni2Zn15", "space_group": "R-3m", "property": "Bader charges", "method": {"name": "r²SCAN, with Bader's analysis of the density", "program": "our DFT code", "known_error": "In our tests on over 100 crystals, our DFT code's and VASP's mean charges of an element differed by 0.01 e in the median, and by about 0.3 e at most, in perchlorates, where our DFT code's match a calculation with all the electrons."}, "notes": ["Sites are numbered by element in the order of the structure's list, and are given only where an element's atoms differ by 0.05 e or more.", "A Bader charge is not an oxidation state: in a salt it's usually smaller, and in an alloy it also counts how the atoms share the space.", "Our own script averages the atoms' charges, and gives any maximum of the density on a bond between two like atoms of a non-metal or metalloid to those atoms.", "Electrons between the atoms, as in an electride, count as an atom's unless the density has a maximum there."], "values": {"mean_charges_e": {"Y": 1.65, "Ni": -0.34, "Zn": -0.18}, "charges_of_unlike_sites_e": {"Zn1": -0.11, "Zn2": -0.17, "Zn3": -0.22}, "mean_basin_volumes_Å3": {"Y": 16.2, "Ni": 14.4, "Zn": 14.9}}, "structure": {"cell": {"a": 8.768, "c": 12.843}, "sites": [["Y", "6c", 0, 0, 0.3333], ["Ni", "6c", 0, 0, 0.1014], ["Zn", "9d", 0.5, 0, 0.5], ["Zn", "18f", 0.2837, 0, 0], ["Zn", "18h", 0.1659, 0.8341, 0.4851]], "relaxed_in": "r²SCAN", "starting_structure": "a calculated one from the Alexandria database"}, "ground_state": {"method": "r²SCAN", "program": "our DFT code", "energy_above_hull_meV_per_atom": 58, "magnetic_order": "none"}, "run_times": {"this_property": ["Our DFT code, r²SCAN single point with Bader charges (19 atoms, 400 k-points): 20 s on 16 vCPUs (AMD EPYC)."]}}